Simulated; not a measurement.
{"formula": "Bi3Ru3O11", "space_group": "Pn-3", "property": "a calculation that gave no result", "of": {"calculation": "the phonons' Boltzmann equation", "settings": {"functional": "r2SCAN", "temperature": 300, "grain": 100}}, "method": {"name": "the phonons' Boltzmann equation, for the crystal as relaxed in r²SCAN", "program": "dft"}, "notes": ["Those differ slightly, which adds to the error of any difference between the runs, and can by itself fail a check.", "The remaining notes are on the crystal's structure and ground state.", "Without a U, r²SCAN can turn an insulating oxide or halide with moments into a metal.", "The magnetic orders were compared without spin–orbit coupling, which is strong on Ru, and can change which is lowest.", "r²SCAN can give a metal moments that are too large, or that the real one lacks, and can choose the wrong order."], "caution": "The crystal's structure or ground state is in some doubt; see the notes after the results.", "structure": {"origin_choice": 2, "cell": {"a": 9.312}, "sites": [["Bi", "4b", 0, 0, 0], ["Bi", "8e", 0.3837, 0.3837, 0.3837], ["Ru", "12g", 0.113, 0.75, 0.25], ["O", "8e", 0.1475, 0.1475, 0.1475], ["O", "12f", 0.59, 0.25, 0.25], ["O", "24h", 0.0364, 0.1002, 0.7561]], "relaxed_in": "r²SCAN", "starting_structure": "a measured one from the Crystallography Open Database"}, "ground_state": {"method": "r²SCAN", "program": "dft", "energy_above_hull_meV_per_atom": 0, "magnetic_order": "ferrimagnetic", "kind_of_order_is_decided_in_this_method": false}, "notes_on_the_results": {"notes": ["The conductivity isn't settled, since in 2 of the first 2 pairs of displaced supercells the electrons settled with other magnetic moments than the crystal's at rest. The supercells have other k-points and another smearing than the ground state, which can change a metal's moments too.", "The remaining notes are on the crystal's structure and ground state.", "One compound that might be among its lowest competing phases, Bi₁₅Ru₁₆O₅₅ (from the Materials Project, space group Cm, with 172 atoms in its primitive cell), went uncalculated, so the energy above the hull may be too low.", "The magnetic order is undecided, since the lowest states are too close to rank with confidence.", "In its magnetic order, a distortion shifts atoms by up to 0.03 Å, which is averaged out in the structure that is given."]}, "run_times": {"this_calculation": ["Drawing of randomly displaced supercells: 8 s on 4 vCPUs (Intel Xeon).", "r²SCAN single point (340 atoms, 2×2×2 k-mesh, spin-polarised): 31 min on 32 vCPUs (Intel Xeon).", "r²SCAN single point, 2 runs (spin-polarised): 60 min (204 atoms, 12 k-points) and 2.3 h (340 atoms, 2×2×2 k-mesh) on 32 vCPUs.", "r²SCAN single point (204 atoms, 12 k-points, spin-polarised): 17 min on 16 vCPUs (AMD EPYC).", "Together these used 126 vCPU-hours."]}}